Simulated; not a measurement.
{"material": "amorphous SiO₂/largely crystalline HfO₂ with an oxide layer of 75% Te and 25% Dy", "family": "dipole layers between amorphous silica and largely crystalline hafnia", "design": {"dopant": "Te", "codopant": "Dy", "share": 25}, "added_cations_1e14_per_cm2": {"Dy": 1.81, "Te": 5.44}, "method": "Learned potentials made this structure. NEP89 quenched the two films, and PET-MAD relaxed them, and then, with every mass set to 25 u, melted the middle of the stack at 5000 K, held it at 3200 K for 4.5 ps, cooled it to 1400 K in 9 ps and then to 100 K, and relaxed it. r²SCAN in our DFT code at 500 eV (PAW, Γ point, dipole correction) then relaxed it for up to 12 steps, towards 0.12 eV/Å. Atoms tagged 0 stayed where the potentials put them, and those tagged 2 moved as one body. The undoped stacks' and crystalline oxides' values were calculated beforehand in our DFT code, with the same PAW files. A threshold shift is the vacuum step of a blank, which is the same stack with a layer of HfO₂, less this stack's. The learned potential is poor for open 4f shells, so it melted Y in place of Dy, and only the DFT relaxation tells the two apart. There Dy is trivalent, with its 4f electrons held in the core, so their levels are left out of the gap.", "check_against_measurements": "This method missed its check: for six elements, differences between mean shifts were 0.32 V off, where 0.25 was allowed and predicting no change gives 0.44. That supports a large change's direction, and not its size. The other quantities are unchecked. Measured with Dy alone, in other stacks: about −0.25 V from a 1 nm cap, of which an unknown share reached the interface (Van Elshocht et al., Journal of Vacuum Science and Technology B 27, 209, 2009). No measured shift was compared for Te.", "limits": "There is no silicon channel, gate metal or fixed charge, and the layer was put at the interface by hand. The potentials have no explicit long-range electrostatics. PET-MAD's energies favour large dipoles more than r²SCAN's do, so it probably exaggerates differences between layers. The slab's free faces can set its gap. The melt's height is fixed by an assumed volume for each oxide, which the added thickness mostly repeats.", "note": "This is one small glass. Its step scatters from glass to glass by 0.6 to 1.2 V, depending on the layer, so only the mean of many is a prediction. A state's shares are as our DFT code divides it among the atoms, and another division would give other shares.", "caution": "Some of these results are doubtful; see the notes after them.", "zero_of_the_shifts": "The blank only adds HfO₂ to HfO₂, which should shift nothing, yet its vacuum step lies 0.26 ± 0.05 V from that of the stack with no layer, for an unknown cause. So the zero of these shifts is unsure by about that much, and those from the blank were mostly more negative than the measured ones.", "threshold_shift_of_all_cells_V": {"mean": -0.775, "standard_error": 0.076, "cells": 127, "mean_from_the_stack_with_no_layer": -0.503}, "r2SCAN": {"vacuum_step_hafnia_less_silica_eV": -0.708, "slab_gap_eV": 2.767, "highest_filled_state_shares": {"O": 0.76, "Si": 0.0, "Hf": 0.05, "Te": 0.2, "Dy": 0.0}, "lowest_empty_state_shares": {"O": 0.44, "Si": 0.03, "Hf": 0.0, "Te": 0.52, "Dy": 0.0}, "threshold_shift_V": -0.176, "largest_force_left_eV_per_angstrom": 0.079, "dopants": {"Dy": {"effective_coordination_number": 5.33, "oxygen_bond_angstrom": 2.292, "share_of_its_oxygens_on_Si": 0.31, "share_of_its_oxygens_on_Hf": 0.62}, "Te": {"effective_coordination_number": 3.26, "oxygen_bond_angstrom": 1.916, "share_of_its_oxygens_on_Si": 0.25, "share_of_its_oxygens_on_Hf": 0.6}}, "Si_O_Si_bridges": 43, "oxygens_on_one_Si": 10, "O_O_bonds": 0}, "structure_from_the_learned_potentials": {"cell_angstrom": [10.5, 10.5, 30.0], "elements": "O Si O O O O Si O O O Si O O Si O O Si Si Si O O Si O O O Si Si O Si O O O Si O O Si Si O O Si O Si O Si O O O O Si Si O O Si O O Si O O Si O O O O O O O Si O O O Si O O O Hf O O O O O Hf O O Hf O O Hf O O O Hf O O O Hf O O O Hf O Hf O O O O O O O O O O O Hf O O Hf Hf Hf O O Hf O O Hf Hf Hf Hf Hf Hf Hf O O O Hf Hf Hf O O O O O O Hf O O Te Te Dy Te O O O O O O O O O Te O Te Te Dy O O O O", "tags": "01001000101100110111010010110011010010011000100000010010000101110110111111221222111211221221211221211122211212222211212222212122211111112111121211111111111111111111111", "positions_angstrom": [[7.891, 5.193, 6.536], [9.326, 1.815, 10.573], [6.822, 0.282, 8.266], [1.609, 0.13, 8.216], [1.79, 2.02, 10.429], [0.536, 1.276, 6.095], [8.693, 3.921, 7.2], [8.406, 7.182, 8.237], [1.97, 6.908, 12.663], [0.491, 7.145, 8.13], [8.797, 4.691, 10.32], [7.794, 1.748, 10.084], [2.058, 3.404, 5.586], [9.74, 7.282, 9.176], [9.645, 6.105, 10.329], [6.988, 8.863, 10.162], [4.563, 2.6, 8.475], [3.066, 5.735, 16.267], [4.708, 4.442, 14.12], [7.273, 4.928, 10.862], [5.439, 8.671, 7.969], [9.885, 9.419, 11.339], [3.94, 5.146, 5.448], [1.858, 6.798, 5.857], [2.482, 4.833, 9.708], [4.308, 0.776, 6.146], [5.927, 5.7, 11.396], [9.61, 1.076, 16.52], [6.03, 9.64, 9.12], [7.02, 7.79, 6.063], [3.533, 8.927, 12.09], [2.112, 1.832, 16.128], [7.302, 1.797, 8.532], [9.776, 8.757, 9.856], [4.41, 7.724, 5.702], [0.564, 7.515, 6.533], [7.078, 8.571, 11.749], [9.622, 7.086, 5.906], [4.414, 2.258, 5.397], [2.656, 3.461, 10.604], [9.672, 0.547, 11.546], [1.221, 1.483, 9.019], [6.127, 2.892, 8.572], [3.434, 6.524, 6.183], [5.24, 4.871, 12.64], [3.928, 3.719, 7.52], [5.436, 10.142, 5.789], [4.317, 1.161, 7.738], [8.194, 6.815, 6.657], [3.628, 3.622, 5.931], [8.135, 2.38, 7.248], [3.582, 5.542, 14.685], [0.884, 2.815, 6.515], [3.536, 6.479, 7.793], [10.12, 1.44, 9.219], [1.424, 10.497, 6.595], [8.848, 4.271, 8.761], [2.868, 0.084, 5.858], [5.616, 8.594, 6.352], [9.497, 3.378, 11.091], [0.703, 9.109, 6.276], [6.462, 7.111, 12.037], [2.377, 3.85, 12.12], [4.852, 10.263, 10.064], [10.112, 3.799, 6.427], [4.061, 2.811, 10.014], [3.366, 6.18, 9.412], [1.507, 2.741, 8.032], [4.829, 5.969, 10.207], [8.634, 8.76, 12.192], [2.204, 8.049, 11.607], [2.603, 7.457, 10.131], [0.985, 8.389, 17.174], [6.957, 6.349, 21.018], [10.324, 0.625, 23.073], [8.577, 10.009, 22.786], [9.41, 2.237, 18.935], [6.825, 9.687, 24.598], [8.575, 7.285, 22.594], [8.572, 2.036, 22.587], [8.721, 7.419, 20.515], [1.476, 5.877, 16.006], [8.948, 5.926, 15.983], [5.073, 8.54, 24.175], [0.257, 8.517, 19.713], [0.106, 3.504, 15.215], [1.573, 8.541, 24.179], [1.573, 4.763, 22.789], [6.137, 7.751, 18.921], [5.073, 10.01, 22.784], [8.573, 3.286, 24.173], [7.287, 3.35, 20.202], [8.574, 4.76, 22.787], [7.295, 0.417, 18.355], [8.424, 0.871, 20.146], [3.325, 1.994, 24.542], [3.328, 7.245, 24.551], [4.94, 4.848, 19.622], [6.824, 5.874, 23.078], [3.234, 3.184, 20.774], [1.716, 1.617, 20.364], [10.402, 6.373, 21.044], [5.071, 4.762, 22.787], [6.82, 7.246, 24.546], [6.823, 1.994, 24.54], [3.655, 8.288, 20.127], [5.682, 1.632, 16.208], [5.07, 7.287, 22.591], [8.78, 6.083, 18.911], [5.071, 2.036, 22.587], [10.32, 1.993, 24.546], [1.573, 10.011, 22.786], [3.323, 0.625, 23.072], [1.57, 7.289, 22.596], [1.638, 3.02, 18.872], [8.36, 4.027, 18.668], [8.575, 8.539, 24.177], [0.383, 2.44, 17.291], [3.322, 9.687, 24.599], [1.57, 2.038, 22.589], [5.072, 3.286, 24.172], [10.325, 9.686, 24.602], [10.321, 7.244, 24.555], [10.479, 6.435, 17.43], [10.323, 5.876, 23.08], [1.752, 7.396, 20.471], [1.572, 3.289, 24.175], [6.825, 0.623, 23.071], [3.322, 5.877, 23.079], [7.251, 6.981, 17.44], [6.487, 0.876, 20.887], [3.317, 0.544, 20.829], [8.977, 7.98, 17.434], [5.53, 3.399, 17.084], [5.098, 6.762, 20.369], [5.364, 2.878, 20.587], [6.823, 4.435, 24.6], [4.972, 2.224, 18.784], [4.363, 9.76, 17.464], [1.591, 6.1, 18.87], [3.159, 5.923, 20.96], [10.323, 4.434, 24.603], [2.914, 4.524, 19.33], [3.321, 4.435, 24.602], [3.655, 0.303, 14.096], [8.962, 4.406, 14.796], [7.534, 0.955, 16.548], [4.943, 10.158, 19.51], [4.5, 0.026, 11.972], [10.19, 4.338, 17.682], [7.64, 2.872, 17.039], [8.337, 9.339, 20.221], [10.382, 0.816, 20.966], [6.752, 5.02, 17.689], [3.569, 4.49, 17.214], [5.816, 4.346, 15.244], [6.132, 9.691, 12.558], [6.186, 8.021, 16.038], [2.446, 1.728, 14.305], [3.865, 3.036, 14.199], [4.397, 8.644, 16.022], [10.429, 9.633, 18.128], [1.434, 5.157, 13.597], [1.25, 0.566, 18.523], [3.772, 7.045, 16.933], [0.932, 9.098, 11.722], [9.762, 5.323, 13.379]]}, "structure_after_r2SCAN": {"cell_angstrom": [10.5, 10.5, 30.0], "elements": "O Si O O O O Si O O O Si O O Si O O Si Si Si O O Si O O O Si Si O Si O O O Si O O Si Si O O Si O Si O Si O O O O Si Si O O Si O O Si O O Si O O O O O O O Si O O O Si O O O Hf O O O O O Hf O O Hf O O Hf O O O Hf O O O Hf O O O Hf O Hf O O O O O O O O O O O Hf O O Hf Hf Hf O O Hf O O Hf Hf Hf Hf Hf Hf Hf O O O Hf Hf Hf O O O O O O Hf O O Te Te Dy Te O O O O O O O O O Te O Te Te Dy O O O O", "tags": "01001000101100110111010010110011010010011000100000010010000101110110111111221222111211221221211221211122211212222211212222212122211111112111121211111111111111111111111", "positions_angstrom": [[7.891, 5.193, 6.536], [9.336, 1.795, 10.568], [6.822, 0.282, 8.266], [1.609, 0.13, 8.216], [1.789, 2.032, 10.426], [0.536, 1.276, 6.095], [8.693, 3.921, 7.2], [8.406, 7.182, 8.237], [2.174, 6.942, 12.677], [0.491, 7.145, 8.13], [8.886, 4.691, 10.307], [7.804, 1.748, 10.08], [2.058, 3.404, 5.586], [9.74, 7.282, 9.176], [9.738, 6.098, 10.309], [7.007, 8.855, 10.142], [4.563, 2.6, 8.475], [3.62, 5.558, 16.061], [5.084, 4.144, 13.885], [7.367, 4.988, 10.751], [5.439, 8.671, 7.969], [9.918, 9.393, 11.333], [3.94, 5.146, 5.448], [1.858, 6.798, 5.857], [2.525, 4.82, 9.756], [4.308, 0.776, 6.146], [6.014, 5.701, 11.28], [10.311, 1.008, 16.321], [6.03, 9.64, 9.12], [7.02, 7.79, 6.063], [3.595, 8.974, 11.935], [2.736, 2.006, 15.984], [7.302, 1.797, 8.532], [9.78, 8.76, 9.84], [4.41, 7.724, 5.702], [0.564, 7.515, 6.533], [7.114, 8.551, 11.726], [9.622, 7.086, 5.906], [4.414, 2.258, 5.397], [2.71, 3.43, 10.622], [9.689, 0.522, 11.532], [1.221, 1.483, 9.019], [6.127, 2.892, 8.572], [3.434, 6.524, 6.183], [5.449, 4.711, 12.426], [3.928, 3.719, 7.52], [5.436, 10.142, 5.789], [4.317, 1.161, 7.738], [8.194, 6.815, 6.657], [3.628, 3.622, 5.931], [8.135, 2.38, 7.248], [3.9, 5.125, 14.485], [0.884, 2.815, 6.515], [3.536, 6.479, 7.793], [10.123, 1.427, 9.207], [1.424, 10.497, 6.595], [8.848, 4.271, 8.761], [2.868, 0.084, 5.858], [5.616, 8.594, 6.352], [9.536, 3.357, 11.071], [0.703, 9.109, 6.276], [6.483, 7.093, 12.002], [2.55, 3.77, 12.163], [4.892, 10.301, 10.049], [10.112, 3.799, 6.427], [4.082, 2.773, 10.009], [3.39, 6.174, 9.41], [1.507, 2.741, 8.032], [4.884, 5.986, 10.132], [8.669, 8.721, 12.174], [2.276, 8.062, 11.584], [2.609, 7.44, 10.102], [1.649, 8.339, 16.915], [7.68, 6.253, 20.78], [11.065, 0.516, 22.84], [9.318, 9.899, 22.553], [10.068, 2.173, 18.742], [7.566, 9.577, 24.365], [9.316, 7.176, 22.361], [9.313, 1.926, 22.353], [9.452, 7.335, 20.304], [2.028, 5.788, 15.879], [9.534, 5.897, 15.845], [5.814, 8.43, 23.942], [0.953, 8.358, 19.435], [0.508, 3.499, 15.024], [2.314, 8.432, 23.946], [2.314, 4.653, 22.555], [6.801, 7.662, 18.687], [5.814, 9.9, 22.55], [9.314, 3.177, 23.939], [7.939, 3.254, 20.012], [9.315, 4.651, 22.553], [7.99, 0.328, 18.135], [9.132, 0.772, 19.942], [4.066, 1.885, 24.309], [4.069, 7.136, 24.318], [5.631, 4.725, 19.383], [7.565, 5.765, 22.844], [3.949, 3.072, 20.562], [2.452, 1.503, 20.149], [11.134, 6.269, 20.805], [5.812, 4.652, 22.554], [7.561, 7.137, 24.313], [7.564, 1.885, 24.307], [4.379, 8.182, 19.91], [6.41, 1.515, 15.966], [5.811, 7.177, 22.358], [9.412, 6.002, 18.712], [5.812, 1.926, 22.353], [11.061, 1.884, 24.312], [2.314, 9.901, 22.552], [4.064, 0.516, 22.838], [2.311, 7.179, 22.363], [2.266, 2.954, 18.726], [8.984, 3.953, 18.492], [9.316, 8.429, 23.944], [0.988, 2.429, 17.154], [4.063, 9.578, 24.366], [2.311, 1.928, 22.356], [5.813, 3.177, 23.939], [11.066, 9.576, 24.369], [11.062, 7.134, 24.321], [11.136, 6.396, 17.322], [11.064, 5.767, 22.847], [2.488, 7.312, 20.255], [2.313, 3.179, 23.941], [7.566, 0.514, 22.838], [4.063, 5.767, 22.846], [7.944, 6.901, 17.21], [7.192, 0.753, 20.647], [4.089, 0.451, 20.58], [9.641, 7.942, 17.29], [6.189, 3.266, 16.871], [5.824, 6.637, 20.134], [6.03, 2.708, 20.356], [7.564, 4.325, 24.367], [5.642, 2.078, 18.534], [5.07, 9.553, 17.18], [2.308, 6.027, 18.647], [3.867, 5.824, 20.73], [11.064, 4.324, 24.369], [3.595, 4.429, 19.136], [4.062, 4.325, 24.369], [3.794, 0.095, 14.028], [9.338, 4.363, 14.7], [8.246, 0.836, 16.331], [5.68, 10.015, 19.221], [4.587, 0.037, 11.969], [10.82, 4.3, 17.529], [8.311, 2.762, 16.845], [9.059, 9.252, 20.004], [11.11, 0.706, 20.731], [7.415, 4.918, 17.416], [4.179, 4.378, 17.046], [6.223, 4.146, 14.99], [6.189, 9.662, 12.547], [6.873, 7.87, 15.763], [2.817, 1.696, 14.172], [4.455, 2.635, 13.787], [5.103, 8.506, 15.699], [11.138, 9.562, 17.914], [1.676, 5.16, 13.586], [1.973, 0.454, 18.312], [4.44, 6.886, 16.509], [0.958, 9.052, 11.708], [10.006, 5.262, 13.226]]}, "notes_on_the_results": {"known_limit": "Where our DFT code holds a lanthanide's 4f shell in the core, it uses pslibrary's PAW files with an added f projector. That projector was set by agreement with VASP, so a repeat in VASP isn't wholly independent. "}, "run_times": ["melt and quench of 2 cells with the learned potential PET-MAD, 64 runs (167 atoms): 2,079 to 9,464 s each on 4 vCPUs (AMD EPYC, Intel Xeon).", "r²SCAN relaxation in our DFT code, 127 runs (167 atoms): 166 to 764 s each on 16 vCPUs (AMD EPYC, Intel Xeon).", "HSE06 single point in our DFT code, 4 runs (167 atoms): 463 to 773 s each on 16 vCPUs (AMD EPYC)."]}